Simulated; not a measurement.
{"formula": "BiSbTe", "space_group": "Pnma", "property": "Seebeck coefficient against doping and temperature", "of": {"carriers": "holes"}, "method": {"name": "Boltzmann equation at a constant relaxation time, on HSE06's bands with spin–orbit coupling, as our own script fitted them to its levels and r²SCAN's", "program": "The DFT code and BoltzTraP2 26.3.1", "known_error": "In our tests on five undoped semimetals at 300 K, it had the wrong sign in two, and missed the measured coefficients by 8 to 79 μV/K, while it gave another, Fe₂VAl, a false gap of about 1 eV. In later tests with the DFT code on ScAs and WSi₂, whose bands overlap by over 1 eV, it had the right signs, and missed their small coefficients by up to 7 μV/K. Our only test on a doped crystal whose bands overlap by over 0.1 eV in r²SCAN was Cu₃SbSe₄, which is really a semiconductor, and there it missed measured coefficients by up to 370 μV/K."}, "notes": ["BoltzTraP2 interpolated the bands from 620 k-points that symmetry leaves distinct, and misses further points near the edges by about 2 meV.", "Each mass is that of one parabolic band with as many holes and the same conductivity or Seebeck coefficient. Those are of the holes alone, and count the undoped crystal's own among them.", "The values without an axis are for grains of all orientations side by side.", "While one sign of carrier conducts, the coefficient depends on how the relaxation time changes with energy, and not on its length. The second set of values has scattering in proportion to the density of states, which in doped crystals missed measurements by more, nearly always falling short, and sometimes had the wrong sign. Among undoped semimetals it had the measured sign in CoSi, NbP, NbAs, TaAs and ScAs, but on r²SCAN's bands not in Fe₂VAl.", "Doping only moves the Fermi level in the static crystal's bands, which is crude at 10²¹ per cm³. Phonon drag and polarons are left out, and whether the crystal can be so doped or so heated isn't calculated."], "caution": "Some of these results are doubtful; see the notes after them.", "structure": {"cell": {"a": 8.396, "b": 4.266, "c": 11.088}, "sites": [["Bi", "4c", 0.1492, 0.25, 0.2235], ["Sb", "4c", 0.1145, 0.25, 0.4924], ["Te", "4c", 0.085, 0.25, 0.8487]], "relaxed_in": "r²SCAN+rVV10", "starting_structure": "a calculated one from the Alexandria database"}, "values": {"net_doping_per_cm3": [1e+18, 1e+19, 1e+20, 1e+21], "seebeck_coefficient_microvolt_per_K": {"300 K": [-16, 0, 75, 21], "600 K": [-19, -11, 54, 42], "900 K": [-36, -32, 10, 59]}, "seebeck_coefficient_with_scattering_by_density_of_states_microvolt_per_K": {"300 K": [32, 38, 15, 11], "600 K": [6, 8, 17, 14], "900 K": [-11, -10, 0, 12]}, "seebeck_coefficient_by_axis_microvolt_per_K": {"a": {"300 K": [-92, -82, 46, 14], "600 K": [-114, -109, -47, 21], "900 K": [-137, -136, -112, 23]}, "b": {"300 K": [21, 34, 79, 23], "600 K": [24, 31, 80, 43], "900 K": [8, 13, 50, 58]}, "c": {"300 K": [33, 49, 99, 16], "600 K": [36, 45, 99, 50], "900 K": [20, 25, 65, 85]}}, "conductivity_over_relaxation_time_1e18_per_ohm_m_s": {"300 K": [7.1, 7.1, 12, 43], "600 K": [13, 13, 15, 44], "900 K": [20, 20, 20, 43]}, "conductivity_over_relaxation_time_by_axis_1e18_per_ohm_m_s": {"a": {"300 K": [7.1, 6.6, 6.8, 14], "600 K": [12, 12, 9.8, 14], "900 K": [19, 18, 15, 14]}, "b": {"300 K": [12, 13, 25, 99], "600 K": [22, 22, 28, 98], "900 K": [34, 34, 36, 94]}, "c": {"300 K": [2.0, 2.1, 4.7, 18], "600 K": [4.3, 4.3, 5.8, 21], "900 K": [7.0, 7.0, 7.7, 22]}}, "undoped_seebeck_coefficient_microvolt_per_K": {"300 K": -17, "600 K": -20, "900 K": -36}, "undoped_seebeck_coefficient_with_scattering_by_density_of_states_microvolt_per_K": {"300 K": 32, "600 K": 6, "900 K": -11}, "undoped_seebeck_coefficient_by_axis_microvolt_per_K": {"a": {"300 K": -93, "600 K": -114, "900 K": -137}, "b": {"300 K": 19, "600 K": 23, "900 K": 8}, "c": {"300 K": 32, "600 K": 35, "900 K": 20}}, "undoped_conductivity_over_relaxation_time_1e18_per_ohm_m_s": {"300 K": 7.1, "600 K": 13, "900 K": 20}, "undoped_conductivity_over_relaxation_time_by_axis_1e18_per_ohm_m_s": {"a": {"300 K": 7.1, "600 K": 12, "900 K": 19}, "b": {"300 K": 12, "600 K": 22, "900 K": 34}, "c": {"300 K": 2.0, "600 K": 4.3, "900 K": 7.0}}, "undoped_carriers_of_each_sign_per_cm3": {"300 K": 3e+19, "600 K": 6.5e+19, "900 K": 1.2e+20}, "fermi_level_below_the_valence_band_top_eV": {"300 K": [0.06, 0.07, 0.14, 0.38], "600 K": [0.07, 0.07, 0.12, 0.37], "900 K": [0.07, 0.07, 0.11, 0.36]}, "conductivity_mass_in_electron_masses": {"300 K": [0.22, 0.22, 0.24, 0.65], "600 K": [0.28, 0.28, 0.3, 0.64], "900 K": [0.36, 0.36, 0.39, 0.66]}, "seebeck_mass_in_electron_masses": {"300 K": [0.53, 0.54, 0.66, 0.7], "600 K": [0.64, 0.64, 0.67, 0.7], "900 K": [0.68, 0.68, 0.69, 0.72]}, "highest_power_factor_over_relaxation_time_1e10_W_per_m_K2_s": {"300 K": 7.9, "600 K": 12, "900 K": 15}, "doping_at_that_power_factor_per_cm3": {"300 K": 2e+20, "600 K": 3e+20, "900 K": 8e+20}, "seebeck_coefficient_at_that_power_factor_microvolt_per_K": {"300 K": 68, "600 K": 73, "900 K": 64}, "overlap_of_these_bands_eV": 0.08}, "ground_state": {"method": "r²SCAN+rVV10", "program": "dft", "energy_above_hull_meV_per_atom": 64, "magnetic_order": "none"}, "notes_on_the_results": {"notes": ["The bands are r²SCAN's, corrected by a fit to HSE06's own levels at 48 k-points. Near the edges the fit misses a point that is left out of it by about 9 meV, on average.", "The bands have an overlap of 0.08 eV, against an overlap of 0.15 eV in r²SCAN with spin–orbit coupling. A narrow gap or an overlap can change much with the method, and these results with it. HSE06 was made self-consistent on a thin k-mesh, which can widen a narrow gap by about 0.05 eV.", "Within 0.3 eV of their top, the valence bands have maxima at the zone-boundary point k = (0.5, 0, 0.5) (one valley, shared by 2 bands) and at a point near k = (0, 0.05, 0) (2 valleys, 0.13 eV lower). Here k is in the reciprocal axes of the conventional cell. Valleys with a barrier of under 15 meV between them count as one.", "If the real crystal has a gap, even HSE06 may leave it too narrow or closed, since the structure was relaxed without one, which can move the bonds that set it.", "The undoped crystal's own electrons and holes change the coefficient by 10 μV/K or more up to 10²⁰ per cm³ at 300 K, up to 10²⁰ at 600 K and up to 10²⁰ at 900 K, and the second set's often at heavier doping and lower temperature too. Those values, of which some even have their sign reversed, hang on the overlap, and on giving electrons and holes the same relaxation time.", "The undoped values hang on the overlap, and the coefficient above all on the assumption that electrons and holes have the same relaxation time. At 300 and 600 K the two sets disagree even in its sign, so the bands alone don't settle it.", "The highest power factor is sought among the dopings of 10¹⁷ to 10²¹ per cm³ that give the coefficient the carriers' own sign, and leave the Fermi level within 0.5 eV of the overlap. At 300, 600 and 900 K its coefficient is under 100 μV/K in size, so the carriers' own conduction of heat would leave a poor thermoelectric.", "The remaining notes are on the crystal's structure and ground state.", "The ground state's bands, in r²SCAN+rVV10, touch or overlap only slightly, and that functional can close a real gap.", "Spin–orbit coupling takes the ground state's density of states at the Fermi level from 0.02 to 0.05 per eV per atom."]}, "run_times": {"this_property": ["r²SCAN single point (12 atoms, 30 k-points): 11 s on 4 vCPUs (Intel Xeon 6975P-C).", "r²SCAN single point (12 atoms, 240 k-points): 10 s on 16 vCPUs (AMD EPYC).", "r²SCAN single point with band energies, 3 runs (12 atoms, 120 k-points): from 8 s (bands at 28 k-points) to 31 s (bands at 357 k-points) on 16 vCPUs (AMD EPYC), summing to 55 s.", "r²SCAN single point with band energies (12 atoms, 120 k-points, bands at 17 k-points): 21 s on 4 vCPUs (AMD EPYC).", "r²SCAN+SOC single point with band energies, 14 runs (12 atoms, 144 k-points): from 31 s (bands at 9 k-points) to 1.8 min (bands at 62 k-points) on 16 vCPUs (AMD EPYC), summing to 14 min.", "Gaussian-process model of a hybrid's correction to the bands, 4 runs: 1 to 2 s each on 4 vCPUs (AMD EPYC), summing to 7 s.", "HSE06+SOC single point with band energies, 4 runs (12 atoms, 8 k-points, light settings): from 1.7 min (bands at 12 k-points) to 2.0 min (bands at 9 k-points) on 32 vCPUs (AMD EPYC), summing to 7.5 min.", "BoltzTraP2, band interpolation and Boltzmann transport (12 atoms, 10 bands, 620 irreducible k-points): 9 s on 4 vCPUs (AMD EPYC).", "BoltzTraP2, band interpolation and search for valleys (12 atoms, 10 bands, 620 irreducible k-points): 8 s on 4 vCPUs (AMD EPYC).", "Together these used 8.1 vCPU-hours."]}}